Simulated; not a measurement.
{"formula": "SrPd2InSn", "space_group": "P4/nmm", "property": "relaxed structure and formation energy", "method": {"name": "r²SCAN", "program": "dft", "known_error": "On alloys and other crystals with few anions or none in our tests, it missed measured formation enthalpies by 0.05 eV per atom and volumes by 1.5% on average. Its competing phases and elements may have used any of our builds. Put on one zero, their energies agreed within 0.13 meV per atom in nine of ten, but about one magnetic run in fifty ended in another state."}, "notes": ["A learned potential took the relaxation's first steps, and DFT finished it. No distortion of lower symmetry was looked for, except any that an order of spins or orbitals brings, so the crystal may be unstable against one.", "The values with spin–orbit coupling rest on a further run, with no atom moved. All the others leave it out.", "The hull is built from a list of measured and predicted phases of these elements, in the same method. Most of those were relaxed by a learned potential and then loosely by DFT, which in a few left the potential's cell as it was.", "In our tests the cohesive energies of 22 transition metals missed by 0.4 eV per atom on average, and a compound carries its elements' errors in proportion.", "The states at the Fermi level are averaged over about 0.1 eV.", "A label such as Pd1 counts that element's sites, in the structure's order.", "r²SCAN puts grey tin, the reference for Sn, about 0.1 eV per atom too far below white tin, the metal (against the real difference in Mehl et al., arXiv:2010.07168). So a metal's formation energy can be about 0.1 eV too high for each Sn atom, as our fit to measured intermetallics also finds, with a wide scatter. That changes its energy above the hull only where elemental Sn is a competing phase."], "structure": {"origin_choice": 2, "cell": {"a": 4.642, "c": 10.826}, "sites": [["Sr", "2c", 0.25, 0.25, 0.241], ["Pd", "2a", 0.75, 0.25, 0], ["Pd", "2c", 0.25, 0.25, 0.6345], ["In", "2b", 0.75, 0.25, 0.5], ["Sn", "2c", 0.25, 0.25, 0.8785]], "relaxed_in": "r²SCAN", "before_relaxation": {"source": "a calculated one from the Open Quantum Materials Database", "space_group": "P4/nmm", "origin_choice": 2, "cell": {"a": 4.7, "c": 10.846}, "sites": [["Sr", "2c", 0.25, 0.25, 0.2407], ["Pd", "2a", 0.75, 0.25, 0], ["Pd", "2c", 0.25, 0.25, 0.6347], ["In", "2b", 0.75, 0.25, 0.5], ["Sn", "2c", 0.25, 0.25, 0.8792]]}}, "values": {"formation_energy_eV_per_atom": -0.731, "energy_above_hull_meV_per_atom": 1, "cohesive_energy_eV_per_atom": 3.86, "band_gap_eV": 0.0, "states_at_fermi_level_per_eV_per_atom": 0.55, "unenhanced_sommerfeld_coefficient_mJ_per_K2_per_mol_of_atoms": 1.3, "density_g_per_cm3": 7.6, "volume_Å3_per_atom": 23.33, "magnetic_order": "none", "formation_energy_with_spin_orbit_eV_per_atom": -0.729, "band_gap_with_spin_orbit_eV": 0.0, "states_at_fermi_level_with_spin_orbit_per_eV_per_atom": 0.55, "dimensions_of_bonding": 3, "is_polar": false, "nearest_neighbours_Å": {"Pd–Sn": 2.64, "Pd–In": 2.74, "Sr–Pd": 3.49}, "neighbours": {"Sr": "8 Pd (4 at 3.49 and 4 at 3.55 Å), 4 Sn at 3.53 Å and 4 In at 3.64 Å [1 more Sn at 3.92 Å]", "Pd1": "4 Sn at 2.67 Å, 4 Pd at 3.28 Å and 4 Sr at 3.49 Å", "Pd2": "1 Sn at 2.64 Å, 4 In at 2.74 Å and 4 Sr at 3.55 Å", "In": "4 Pd at 2.74 Å, 4 In at 3.28 Å and 4 Sr at 3.64 Å [distorted cuboctahedron]", "Sn": "5 Pd (1 at 2.64 and 4 at 2.67 Å) and 4 Sr at 3.53 Å [1 more Sr at 3.92 Å]"}, "lowest_mixture_of_other_formulas": [{"formula": "Sr2Pd4InSn3", "space_group": "P-4m2", "share_of_atoms": 0.667, "formation_energy_eV_per_atom": -0.743, "structure_is_from": "Alexandria"}, {"formula": "SrPd3In2", "space_group": "P6mm", "share_of_atoms": 0.2, "formation_energy_eV_per_atom": -0.719, "structure_is_from": "our own calculations"}, {"formula": "SrPdIn2", "space_group": "Cmcm", "share_of_atoms": 0.133, "formation_energy_eV_per_atom": -0.697, "structure_is_from": "the Materials Project"}], "energy_above_that_mixture_meV_per_atom": 1}, "notes_on_the_results": {"notes": ["The formation energy is relative to fcc Sr (ferromagnetic in r²SCAN, unlike the real metal; the moments lower that metal by about 8 meV per Sr atom), fcc Pd (ferromagnetic in r²SCAN, unlike the real metal; the moments lower that metal by about 10 meV per Pd atom), tetragonal In and grey Sn.", "Another structure of this formula, one from OQMD in space group P2_1/m, is level with the crystal, and has nearly the same volume.", "No lower state came from starting with parallel or opposed spins."]}, "run_times": {"relaxation_and_ground_state": ["The learned potential PET-MAD, first guess at the structure, which DFT may not use (10 atoms): 12 s on 4 vCPUs (Intel Xeon).", "r²SCAN single point, 9 runs: from 10 s (10 atoms, 128 k-points, light settings) to 34 s (10 atoms, 128 k-points, spin-polarised, light settings) on 4 vCPUs (AMD EPYC), summing to 3.1 min.", "r²SCAN single point, 2 runs (20 atoms, 64 k-points, spin-polarised, light settings): 13 to 15 s each on 16 vCPUs (AMD EPYC).", "r²SCAN relaxation (10 atoms, 192 k-points, 5 steps): 10 s on 16 vCPUs (AMD EPYC).", "r²SCAN single point with band energies (10 atoms, 196 k-points, bands at 111 k-points): 13 s on 16 vCPUs (AMD EPYC).", "r²SCAN single point with density of states (10 atoms, 147 k-points, 1,176-point k-mesh for the density of states): 11 s on 16 vCPUs (AMD EPYC).", "r²SCAN+SOC single point with density of states (10 atoms, 147 k-points, 1,176-point k-mesh for the density of states): 44 s on 16 vCPUs (AMD EPYC).", "Together these used 42 vCPU-minutes."]}}